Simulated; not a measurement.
{"formula": "SrZnBiH", "space_group": "P3m1", "property": "refractive index and optical absorption", "method": {"name": "r²SCAN with spin–orbit coupling, by independent particles, with the shift that would give HSE06's gap without the coupling, and without excitons, local fields or phonons", "program": "dft", "known_error": "In our tests it missed 15 measured gaps of compounds of Tl, Pb or Bi by 0.4 eV on average, mostly too low, and eight refractive indices were 4% too high."}, "notes": ["Each transition is smeared by 0.1 eV, which limits how well an onset is placed.", "The remaining notes are on the crystal's structure and ground state.", "The ground state's two gaps alone don't show whether spin–orbit coupling has inverted the bands.", "Without spin–orbit coupling, the gap in r²SCAN of a compound of Pb, Bi or Po can be far wider than the real one, as it is in PbTe and Bi₂Te₃.", "With spin–orbit coupling a gap in r²SCAN is usually too narrow, unless the bands are inverted, so it needn't be nearer the real one than the gap without."], "caution": "Some of these results are doubtful; see the notes after them.", "structure": {"cell": {"a": 4.524, "c": 5.086}, "sites": [["Sr", "1a", 0, 0, 0], ["Zn", "1b", "1/3", "2/3", 0.3907], ["Bi", "1c", "2/3", "1/3", 0.5455], ["H", "1b", "1/3", "2/3", 0.0593]], "relaxed_in": "r²SCAN", "starting_structure": "a calculated one from the Alexandria database"}, "values": {"refractive_index_at_long_wavelengths": 3.51, "electronic_permittivity": 12.3, "refractive_index_at_589_nm": 3.85, "refractive_index_at_589_nm_by_polarisation": {"across c": 4.06, "along c": 3.44}, "birefringence_at_long_wavelengths": 0.786, "birefringence_at_589_nm": 0.613, "abbe_number": null, "onset_of_direct_absorption_at_1_per_μm_eV": 0.57, "onset_above_band_gap_eV": 0.0, "onset_of_direct_absorption_at_10_per_μm_eV": 1.65, "direct_absorption_at_589_nm_per_μm": 13, "efficiency_of_an_ideal_solar_cell_0.5_μm_thick_by_direct_absorption_percent": 16.6}, "ground_state": {"method": "r²SCAN", "program": "dft", "energy_above_hull_meV_per_atom": 0, "magnetic_order": "none"}, "notes_on_the_results": {"notes": ["Every transition is moved up by 0.29 eV, which without the coupling would make the least direct gap 1.11 eV, as in HSE06. The coupling narrows r²SCAN's least direct gap by 0.54 eV, to 0.29 eV, which the shift makes 0.57 eV. It narrows r²SCAN's band gap by 0.54 eV, and the same change turns the 1.11 eV in HSE06 into 0.57 eV.", "Some polarisation reaches 1 per μm at 0.57 eV, and at 1.29 eV all of them do, a spread of 0.72 eV. By axis, it is first reached at 0.57 eV across c and 1.29 eV along c. In between, the strongest absorption falls back to 1.2 per μm, at 0.75 eV.", "Up to 8 eV, the mean ε₂, smoothed by 0.1 eV, has a peak of 20 at 3.4 eV.", "Light of 589 nm lies above the direct gap, so the index there is the real part of a complex one, which we haven't tested and which can change fast with the wavelength. The mean index rises by 0.6318 from 656 to 486 nm, for an Abbe number of 4.5, which doesn't count, since the crystal absorbs at or near those wavelengths.", "Sunlight (AM1.5G) offers 63.6 mA/cm² above the band gap of 0.57 eV, of which a film 500 nm thick on a mirror, with no reflection at its front, absorbs 59.0. With only the radiative loss of a perfect absorber with that gap, a film's efficiency would be 16.6%.", "Without the coupling, by the same functional and shift, absorption would reach 1 per μm at 1.16 eV, which is 0.05 eV above its band gap of 1.11 eV; the spread between polarisations would be 0.60 eV; at 589 nm the absorption would be 15 per μm and the index 3.84; a film's efficiency would be 31.3%.", "The coupling could be strong enough here to have inverted the bands, which this crystal's symmetry wouldn't show. If it has, this isn't an ordinary insulator's spectrum."]}, "run_times": {"this_property": ["r²SCAN single point, 2 runs (4 atoms): 4 s (486 k-points) and 5 s (5×5×5 k-mesh) on 4 vCPUs.", "HSE06 single point with band energies (4 atoms, 180 k-points, bands at 2 k-points): 22 s on 16 vCPUs (Intel Xeon).", "r²SCAN+SOC single point with band energies (4 atoms, 180 k-points, with a search for the band edges over many further k-points): 10 s on 16 vCPUs (Intel Xeon).", "r²SCAN+SOC ground state and band symmetries (4 atoms, 6×6×6 k-mesh): 17 s on 16 vCPUs (Intel Xeon).", "r²SCAN+SOC single point with independent-particle optics (4 atoms, 486 k-points, 31,104-point k-mesh for the optics, 84 bands): 4.8 min on 16 vCPUs (AMD EPYC).", "r²SCAN single point with independent-particle optics (4 atoms, 486 k-points, 31,104-point k-mesh for the optics, 42 bands): 82 s on 16 vCPUs (Intel Xeon).", "r²SCAN single point with independent-particle optics (4 atoms, 448 k-points, 42 bands, k·p interpolation between the k-points): 34 s on 4 vCPUs (Intel Xeon).", "Together these used 1.9 vCPU-hours."]}}